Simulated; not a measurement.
{"formula": "Cu9ZnAl2", "space_group": "P4/mmm", "property": "electric field gradients and quadrupole couplings", "method": {"name": "r²SCAN", "program": "dft", "known_error": "In our tests on 74 crystals, 83 quadrupole couplings of various elements lay typically 10% from the measured ones, and within 25% four times in five, though small ones can be far off."}, "notes": ["The gradients are for atoms at rest. Vzz is the tensor's principal value of largest size. A coupling is the size of eQVzz/h, for the isotope's tabulated quadrupole moment Q (Stone, IAEA, INDC(NDS)-0833, 2021). A site's number counts its element's sites in the structure's order."], "caution": "Some of these results are doubtful; see the notes after them.", "structure": {"cell": {"a": 3.631, "c": 10.941}, "sites": [["Cu", "1a", 0, 0, 0], ["Cu", "2e", 0, 0.5, 0.5], ["Cu", "2g", 0, 0, 0.3325], ["Cu", "4i", 0, 0.5, 0.1662], ["Zn", "1c", 0.5, 0.5, 0], ["Al", "2h", 0.5, 0.5, 0.3324]], "relaxed_in": "r²SCAN", "starting_structure": "a calculated one from the Alexandria database"}, "values": {"sites": {"Cu1": {"Vzz_1e21_V_per_m2": -1.72, "asymmetry": 0.0, "Vzz_axis": "along c", "isotope": "63Cu", "quadrupole_coupling_size_MHz": 9.16, "highest_NQR_line_MHz": 4.58}, "Cu2": {"Vzz_1e21_V_per_m2": -2.47, "asymmetry": 0.04, "Vzz_axis": "at right angles to c", "isotope": "63Cu", "quadrupole_coupling_size_MHz": 13.1, "highest_NQR_line_MHz": 6.58}, "Cu3": {"Vzz_1e21_V_per_m2": -2.68, "asymmetry": 0.0, "Vzz_axis": "along c", "isotope": "63Cu", "quadrupole_coupling_size_MHz": 14.3, "highest_NQR_line_MHz": 7.14}, "Cu4": {"Vzz_1e21_V_per_m2": -2.22, "asymmetry": 0.02, "Vzz_axis": "at right angles to c", "isotope": "63Cu", "quadrupole_coupling_size_MHz": 11.8, "highest_NQR_line_MHz": 5.91}, "Zn": {"Vzz_1e21_V_per_m2": null}, "Al": {"Vzz_1e21_V_per_m2": -0.09, "asymmetry": 0.0, "isotope": "27Al", "quadrupole_coupling_size_MHz": 0.311, "highest_NQR_line_MHz": 0.093}}}, "ground_state": {"method": "r²SCAN", "program": "dft", "energy_above_hull_meV_per_atom": 7, "magnetic_order": "none"}, "notes_on_the_results": {"notes": ["In 10²¹ V/m², Vzz comes out as +0.24 (asymmetry 0.00) at Zn. That isn't given as a value, since it changes much with the k-points.", "At Cu2, a coarser mesh of k-points changes the gradient by 5%.", "By Löwdin's projections, Cu2's d orbitals hold 9.75 electrons, and dxy + dx²−y² − (dxz + dyz)/2 − dz² is −0.03, with z along the axis of Vzz; Cu3's d orbitals hold 9.75 electrons, and dxy + dx²−y² − (dxz + dyz)/2 − dz² is −0.04, with z along the axis of Vzz; Cu4's d orbitals hold 9.78 electrons, and dxy + dx²−y² − (dxz + dyz)/2 − dz² is −0.02, with z along the axis of Vzz. These counts move charge from anions to cations, so they compare only between sites with like neighbours, and to about 0.03 electron. A positive imbalance makes Vzz more positive, but uneven p orbitals, which aren't counted, often outweigh it.", "At Al, a coarser mesh of k-points may change the gradient by up to a quarter, or by 0.04 × 10²¹ V/m² where it is small."]}, "run_times": {"this_property": ["r²SCAN single point with electric field gradients (12 atoms, 1,296 k-points): 17 s on 16 vCPUs (AMD EPYC).", "r²SCAN single point with electric field gradients (12 atoms, 588 k-points): 29 s on 4 vCPUs (AMD EPYC).", "r²SCAN single point (12 atoms, 588 k-points): 37 s on 4 vCPUs (AMD EPYC).", "Together these used 8.9 vCPU-minutes."]}}